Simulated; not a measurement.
{"formula": "Sr2CaPt9", "space_group": "R-3m", "property": "Bader charges", "method": {"name": "r²SCAN, with Bader's analysis of the density", "program": "our DFT code", "known_error": "In our tests on over 100 crystals, our DFT code's and VASP's mean charges of an element differed by 0.01 e in the median, and by about 0.3 e at most, in perchlorates, where our DFT code's match a calculation with all the electrons."}, "notes": ["Sites are numbered by element in the order of the structure's list, and are given only where an element's atoms differ by 0.05 e or more.", "A Bader charge is not an oxidation state: in a salt it's usually smaller, and in an alloy it also counts how the atoms share the space.", "Our own script averages the atoms' charges, and gives any maximum of the density on a bond between two like atoms of a non-metal or metalloid to those atoms.", "Electrons between the atoms, as in an electride, count as an atom's unless the density has a maximum there.", "The values leave out spin–orbit coupling."], "structure": {"cell": {"a": 5.437, "c": 26.723}, "sites": [["Sr", "6c", 0, 0, 0.1407], ["Ca", "3a", 0, 0, 0], ["Pt", "3b", 0, 0, 0.5], ["Pt", "6c", 0, 0, 0.332], ["Pt", "18h", 0.1659, 0.8341, 0.2509]], "relaxed_in": "r²SCAN", "starting_structure": "a calculated one from the Open Quantum Materials Database"}, "values": {"mean_charges_e": {"Sr": 1.39, "Ca": 1.5, "Pt": -0.47}, "charges_of_unlike_sites_e": {"Pt1": -0.62, "Pt2": -0.36, "Pt3": -0.49}, "mean_basin_volumes_Å3": {"Sr": 16.4, "Ca": 13.5, "Pt": 20.2}}, "ground_state": {"method": "r²SCAN", "program": "our DFT code", "energy_above_hull_meV_per_atom": 32, "magnetic_order": "none"}, "run_times": {"this_property": ["Our DFT code, r²SCAN single point with Bader charges (12 atoms, 500 k-points): 47 s on 4 vCPUs (Intel Xeon)."]}}